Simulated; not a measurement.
{"formula": "BaPd6In6", "space_group": "Immm", "property": "Bader charges", "method": {"name": "r²SCAN, with Bader's analysis of the density", "program": "our DFT code", "known_error": "In our tests on over 100 crystals, our DFT code's and VASP's mean charges of an element differed by 0.01 e in the median, and by about 0.3 e at most, in perchlorates, where our DFT code's match a calculation with all the electrons."}, "notes": ["Sites are numbered by element in the order of the structure's list, and are given only where an element's atoms differ by 0.05 e or more.", "A Bader charge is not an oxidation state: in a salt it's usually smaller, and in an alloy it also counts how the atoms share the space.", "Our own script averages the atoms' charges, and gives any maximum of the density on a bond between two like atoms of a non-metal or metalloid to those atoms.", "Electrons between the atoms, as in an electride, count as an atom's unless the density has a maximum there."], "values": {"mean_charges_e": {"Ba": 1.15, "Pd": -0.55, "In": 0.36}, "charges_of_unlike_sites_e": {"In1": 0.3, "In2": 0.41, "In3": 0.38}, "mean_basin_volumes_Å3": {"Ba": 23.8, "Pd": 19.3, "In": 19.7}}, "structure": {"cell": {"a": 5.656, "b": 9.27, "c": 9.842}, "sites": [["Ba", "2a", 0, 0, 0], ["Pd", "4h", 0, 0.2592, 0.5], ["Pd", "8k", 0.25, 0.25, 0.25], ["In", "4g", 0, 0.3438, 0], ["In", "4i", 0, 0, 0.3463], ["In", "4j", 0.5, 0, 0.1869]], "relaxed_in": "r²SCAN", "starting_structure": "a calculated one from the Alexandria database"}, "ground_state": {"method": "r²SCAN", "program": "our DFT code", "energy_above_hull_meV_per_atom": 74, "magnetic_order": "none"}, "run_times": {"this_property": ["Our DFT code, r²SCAN single point with Bader charges (13 atoms, 360 k-points): 22 s on 16 vCPUs (Intel Xeon)."]}}